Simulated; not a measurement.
{"formula": "K2Pd3Te4", "space_group": "Fmmm", "property": "Bader charges", "method": {"name": "r²SCAN+rVV10, with Bader's analysis of the density", "program": "our DFT code", "known_error": "In our tests on over 100 crystals, our DFT code's and VASP's mean charges of an element differed by 0.01 e in the median, and by about 0.3 e at most, in perchlorates, where our DFT code's match a calculation with all the electrons."}, "notes": ["Sites are numbered by element in the order of the structure's list, and are given only where an element's atoms differ by 0.05 e or more.", "A Bader charge is not an oxidation state: in a salt it's usually smaller, and in an alloy it also counts how the atoms share the space.", "Our own script averages the atoms' charges, and gives any maximum of the density on a bond between two like atoms of a non-metal or metalloid to those atoms.", "The values leave out spin–orbit coupling.", "The remaining notes are on the crystal's structure and ground state.", "Without spin–orbit coupling, a narrow gap in r²SCAN+rVV10 of a compound of Sb, Te, Hg or Tl can be too wide as well as too narrow."], "values": {"mean_charges_e": {"K": 0.81, "Pd": -0.23, "Te": -0.24}, "charges_of_unlike_sites_e": {"Pd1": -0.28, "Pd2": -0.2}, "mean_basin_volumes_Å3": {"K": 23.0, "Pd": 23.0, "Te": 36.8}}, "structure": {"cell": {"a": 6.457, "b": 12.017, "c": 13.525}, "sites": [["K", "8i", 0, 0, 0.3625], ["Pd", "4a", 0, 0, 0], ["Pd", "8e", 0.25, 0.25, 0], ["Te", "16m", 0, 0.161, 0.1314]], "relaxed_in": "r²SCAN+rVV10", "starting_structure": "a calculated one, made by putting other elements into a structure from the Materials Project or the Crystallography Open Database and relaxing it with the learned potential PET-OMat"}, "ground_state": {"method": "r²SCAN+rVV10", "program": "our DFT code", "energy_above_hull_meV_per_atom": 7, "magnetic_order": "none"}, "run_times": {"this_property": ["Our DFT code, r²SCAN+rVV10 single point with Bader charges (9 atoms, 160 k-points): 74 s on 4 vCPUs (Intel Xeon)."]}}